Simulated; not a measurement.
{"formula": "YSc2N3", "space_group": "P-3m1", "property": "point defect", "of": {"defect": "O on N's site", "site": ["N", "2d", "1/3", "2/3", 0.8198]}, "method": {"name": "HSE06 supercell at one k-point, with the atoms held where r²SCAN left them after a search in PBEsol, and corrected for its size", "program": "VASP 6.6.1, with our DFT code for the band gap and the permittivities, and pydefect 0.10.1 for the correction"}, "notes": ["Only the nearest neighbours are listed, so longer bonds may be left out.", "A shallow level's depth isn't the hybrid's own, since the model takes its mass and permittivity from the study in r²SCAN."], "caution": "Some of these results are doubtful; see the notes after them.", "values": {"host_band_gap_eV": 0.91, "stable_charges": [1, 0], "transition_levels": [{"charges": "+1/0", "above_valence_band_eV": 0.91, "below_conduction_band_eV": 0.0, "kind": "shallow donor"}]}, "structure": {"cell": {"a": 3.278, "c": 8.029}, "sites": [["Y", "1a", 0, 0, 0], ["Sc", "2d", "1/3", "2/3", 0.3404], ["N", "1b", 0, 0, 0.5], ["N", "2d", "1/3", "2/3", 0.8198]], "relaxed_in": "r²SCAN", "starting_structure": "a calculated one from the Open Quantum Materials Database"}, "ground_state": {"method": "r²SCAN", "program": "our DFT code", "energy_above_hull_meV_per_atom": 54, "magnetic_order": "none"}, "notes_on_the_results": {"notes": ["Charges from +1 to −1 were calculated, in a supercell of 54 atoms whose images lie 9.8 Å apart. There, at one mean-value k-point, away from Γ, VASP relaxed eleven defect structures with PBEsol, and then, with r²SCAN, the best at each charge that the defect held. A relaxation stops, often at its first step in the second functional, once it is predicted to gain under 4 meV more in the first or 8 meV in the second, and that gain is counted. One that runs out of steps may have up to 50 meV left. The size correction (after Kumagai and Oba) uses a static permittivity of 59. Of two sites it is on the one that is lowest at a charge of +1, by 0.11 eV in PBEsol. Its other charges were started only there, and on another site its levels may differ.", "VASP then ran HSE06 on two of the defect's structures and on the perfect cell, with the atoms held. Those are the states that were stable in r²SCAN or might become so, and the hybrid hasn't tested any other charge. The valence-band top is the perfect cell's highest level, moved by r²SCAN's step from its k-point to the true top, and the gap of 0.9 eV is HSE06's by our DFT code.", "As the Fermi level rises through the gap, the defect's charge goes from +1 to 0. (+1/0) is shallow: no deeper state of its electron was found, and a hydrogen-like model with a calculated band mass of 0.24 free-electron masses binds it by under 0.01 eV. No negative state was found to be stable in the gap.", "Counting from the valence-band top, the study from r²SCAN's energies, in the same gap, has (+1/0) shallow, under 0.01 eV from the conduction-band bottom by a hydrogen-like model.", "At a charge of +1, it has 3 Sc at 2.35 Å and 3 Y at 2.39 Å, where N had 3 Sc at 2.29 Å and 3 Y at 2.38 Å.", "In HSE06 some of the charge is in a band at a charge of 0, so that state is left out.", "At a charge of −1 the extra electrons spread widely from each of the search's usual starting structures that settled in PBEsol, whose conduction band lies too low. So four distorted starting structures were relaxed again at a k-point where that band lies 0.16 eV higher. None gave a settled structure with those electrons localised in the gap. A DX centre isn't ruled out.", "These further numbers aren't settled. A state at a charge of 0 isn't counted, since some of the charge is in a band. If it is counted, then by HSE06's own states, at +1 and 0, (+1/0) lies 1.13 eV inside the conduction band. The energy of so spread an electron depends on the cell. At its one k-point, the perfect crystal's lowest empty level lies 1.41 eV above the conduction-band bottom, and the electron gains up to 0.19 eV by exchange with itself.", "The remaining notes are on the crystal's structure and ground state.", "In r²SCAN, a gap as narrow as this crystal's is often half the real one, or less."], "on_the_method": {"known_error": "Twenty donors' levels were 0.13 eV from measured ones on average, but the eight deeper than 0.1 eV were 0.3 off and the worst 1.2."}}, "run_times": {"this_property": ["Our DFT code, r²SCAN single point (6 atoms, 144 k-points): 7 s on 4 vCPUs (Intel Xeon Platinum 8488C).", "Our DFT code, HSE06 single point with band energies (6 atoms, 243 k-points, bands at 1 k-point): 19 s on 16 vCPUs (AMD EPYC).", "Our DFT code, r²SCAN single point with band energies (6 atoms, 243 k-points, bands at 4 k-points): 4 s on 4 vCPUs (Intel Xeon 6975P-C).", "Our DFT code, r²SCAN DFPT Γ-point phonons, permittivity and Born charges with their ground state (6 atoms, 400 k-points, 1,176-point k-mesh for the density and further k-points of its own for the field's response): 26 s on 16 vCPUs (AMD EPYC).", "pydefect, finite-size charge corrections, 11 runs: 2 s each on 4 vCPUs, summing to 22 s.", "Its runs, timed or not, include those on the perfect crystal, and the semilocal search for the defect's structures."]}}